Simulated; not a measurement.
{"formula": "HfS2", "space_group": "P6_3/mmc", "property": "point defect", "of": {"defect": "O on S's site"}, "method": {"name": "r²SCAN+rVV10 supercell at one k-point, searched from several starting structures in PBEsol, corrected for its size, and set against HSE06's band edges", "program": "VASP 6.6.1, with our DFT code for the band edges and the permittivity, and pydefect 0.10.1 for the correction", "known_error": "This sort of defect wasn't checked systematically, but donors' levels deeper than 0.1 eV were 0.4 eV from measured ones on average, and anion vacancies' 0.6 eV; formation energies were 0.5 eV off for Schottky and Frenkel pairs, nearly all in halides, and a like calculation of neutral oxygen vacancies was 0.8 eV off."}, "notes": ["Charges from +2 to −2 were calculated, in a supercell of 54 atoms whose images lie 10.9 Å apart. There, at one mean-value k-point, away from Γ, VASP relaxed 16 defect structures with PBEsol, and then, with r²SCAN+rVV10, the best at each charge that the defect held. A relaxation stops, often at its first step in the second functional, once it is predicted to gain under 4 meV more in the first or 8 meV in the second, and that gain is counted. One that runs out of steps may have up to 50 meV left. The size correction (after Kumagai and Oba) uses a static permittivity of 4 to 32 by axis.", "O₂ is taken as no richer than at 1000 K and 1 bar, and all else is at 0 K.", "An electron that might trap itself beside it wasn't sought. Only the nearest neighbours are listed, so longer bonds may be left out.", "The remaining notes are on the crystal's structure and ground state.", "The gap in r²SCAN+rVV10 is typically 20 to 30% too narrow, by our tests."], "caution": "Some of these results are doubtful; see the notes after them.", "values": {"host_band_gap_eV": 1.88, "stable_charges": [0], "transition_levels": [], "formation_energy_with_fermi_level_at_valence_band_top_eV": {"0": 0.58}, "formation_energy_with_fermi_level_in_mid_gap_eV": 0.58, "growth_for_these_energies": {"favours_the_defect": "most", "chemical_potentials_from_elements_at_0_K_eV": {"O": -3.45, "S": -0.23}, "in_equilibrium_with": ["solid HfOS from the Materials Project"]}}, "structure": {"cell": {"a": 3.63, "c": 12.9}, "sites": [["Hf", "2a", 0, 0, 0], ["S", "4f", "1/3", "2/3", 0.1114]], "relaxed_in": "r²SCAN+rVV10", "starting_structure": "a calculated one from the Alexandria database"}, "ground_state": {"method": "r²SCAN+rVV10", "program": "our DFT code", "energy_above_hull_meV_per_atom": 26, "magnetic_order": "none"}, "notes_on_the_results": {"notes": ["Aligned by the mean electrostatic potential, HSE06's valence-band top lies 0.31 eV below r²SCAN+rVV10's, and its conduction-band bottom 0.19 eV above r²SCAN+rVV10's, whose gap is 1.37 eV with the supercell's settings. These values leave out spin–orbit coupling, which narrows the ground state's gap by 0.03 eV. Unless it is said below, a deep level stays put while those edges move, so its depth changes by that edge's shift.", "The defect is neutral at every Fermi level, with no level in the gap.", "At a charge of 0, it has 3 Hf at 2.10 Å, where S had 3 Hf at 2.54 Å, and lies 0.8 Å off the site.", "With the Fermi level at the valence-band top, the formation energy is 2.25 eV at a charge of +2. By these runs that charge is never stable, and in a larger cell the defect may not keep it.", "The remaining notes are on the crystal's structure and ground state.", "The crystal lies 26 meV per atom above another structure of this formula, in space group P-3m1."]}, "run_times": {"this_property": ["Our DFT code, r²SCAN single point, 2 runs (6 atoms): 3 s (98 k-points) and 3 s (300 k-points) on 4 vCPUs (AMD EPYC).", "Our DFT code, r²SCAN single point with band energies, 3 runs (6 atoms): from 4 s (98 k-points, bands at 35 k-points) to 8 s (192 k-points, bands at 4 k-points) on 4 vCPUs (AMD EPYC), summing to 17 s.", "Our DFT code, HSE06 single point with band energies (6 atoms, 192 k-points, bands at 1 k-point): 39 s on 16 vCPUs (AMD EPYC).", "Our DFT code, r²SCAN DFPT Γ-point phonons, permittivity and Born charges with their ground state (6 atoms, 192 k-points, 576-point k-mesh for the density and further k-points of its own for the field's response): 39 s on 16 vCPUs (AMD EPYC).", "pydefect, finite-size charge corrections, 18 runs: 2 to 4 s each on 4 vCPUs (Intel Xeon), summing to 42 s.", "Its runs, timed or not, include those on the perfect crystal, and any on an element, but not those behind its hull of competing phases."]}}